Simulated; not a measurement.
{"formula": "LiTa2SbO8", "space_group": "Cmmm", "property": "Bader charges", "method": {"name": "r²SCAN, with Bader's analysis of the density", "program": "our DFT code", "known_error": "In our tests on over 100 crystals, our DFT code's and VASP's mean charges of an element differed by 0.01 e in the median, and by about 0.3 e at most, in perchlorates, where our DFT code's match a calculation with all the electrons."}, "notes": ["Sites are numbered by element in the order of the structure's list, and are given only where an element's atoms differ by 0.05 e or more.", "A Bader charge is not an oxidation state: in a salt it's usually smaller, and in an alloy it also counts how the atoms share the space.", "Our own script averages the atoms' charges, and gives any maximum of the density on a bond between two like atoms of a non-metal or metalloid to those atoms.", "The values leave out spin–orbit coupling.", "The remaining notes are on the crystal's structure and ground state.", "The gap in r²SCAN is typically 20 to 30% too narrow, by our tests."], "structure": {"cell": {"a": 6.534, "b": 6.709, "c": 6.203}, "sites": [["Li", "2a", 0, 0, 0], ["Ta", "4l", 0, 0.5, 0.2389], ["Sb", "2d", 0, 0, 0.5], ["O", "4i", 0, 0.3128, 0], ["O", "4j", 0, 0.3022, 0.5], ["O", "8o", 0.2035, 0, 0.2689]], "relaxed_in": "r²SCAN", "starting_structure": "a calculated one from the Alexandria database"}, "values": {"mean_charges_e": {"Li": 0.91, "Ta": 3.04, "Sb": 3.15, "O": -1.27}, "charges_of_unlike_sites_e": {"O1": -1.21, "O2": -1.32, "O3": -1.27}, "mean_basin_volumes_Å3": {"Li": 3.1, "Ta": 9.1, "Sb": 8.7, "O": 13.2}}, "ground_state": {"method": "r²SCAN", "program": "our DFT code", "energy_above_hull_meV_per_atom": 21, "magnetic_order": "none"}, "run_times": {"this_property": ["Our DFT code, r²SCAN single point with Bader charges (12 atoms, 256 k-points): 30 s on 4 vCPUs (Intel Xeon)."]}}